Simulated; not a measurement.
{"film": "amorphous Na₂Si₂O₅", "guest": "Cu", "charge": "+1", "method": "Plane-wave PAW DFT in our DFT code, at Γ, in fixed periodic cells with one added atom of the guest. Many starts were proposed by a learned potential, and r²SCAN found every structure here, with a cutoff of 330 eV, coarse grids and a held total spin. Energies are single points at those structures, with a free spin and the program's search for lower electronic states, in r²SCAN, r²SCAN+rVV10 and PBEsol at 570 eV, and in HSE06 and DD-PBE0 at 510 eV. (The cutoffs are smooth, and the program's warnings quote their upper ends, 10% higher.) Another method may prefer another site, spin or path than r²SCAN's. DD-PBE0 is PBE0 with 1/ε∞ of exact exchange, here 0.44. A full shell with a wide gap was tested for a magnetic state only in r²SCAN. There is no spin–orbit coupling, and no thermal or zero-point term. A cell's highest filled and lowest empty Kohn–Sham levels are given where they lie at the guest, shifted for its images, which can put them outside the gap.", "cells": "The film is modelled by 6 periodic cells, with no surface, which were chosen from 8 for a low energy, a wide gap and few dangling bonds. First the learned potential PET-MAD-S 1.6 quenched them from the melt at a median rate of about 70 K/ps, with springs to keep hot anions from pairing. r²SCAN, in an earlier build of our DFT code, then aged each by keeping whichever of over 100 local disturbances lowered it, and r²SCAN+rVV10 relaxed it to zero stress. This record uses 2 of them.", "check_against_measurements": "This film and charge haven't been checked. In the method's main check, which it missed, singly charged ions' barriers in SiO₂ and As₂Se₃ were about a quarter too low. Six looser comparisons were from 56% too low to 31% too high, and four disputed or doubtful measurements were missed by factors of 2 to 9.", "known_errors": "Cells' barriers scatter by a median 21% of their mean. A missed chain leaves a barrier too high, and a missed site too low. Searched twice as hard from another seed, 11 barriers under 2.8 eV moved by a mean of 7% (37% at worst). Higher ones are usually too high: 11 moved by a mean of 12% (39% at worst), mostly downwards. The RPA, at r²SCAN's structures, differed from 113 full shells' barriers by a mean of 4%, and VASP's r²SCAN from 14 barriers by 1%. In cells four times as large, 9 barriers at charge +1 moved by a mean of 1.4%, and 3 other saddles weren't found again. Real films have rarer and deeper traps, and other defects, than a few small cells do.", "film_alone": {"atoms_in_a_cell": {"Na": 24, "O": 60, "Si": 24}, "density_g_per_cm3": 2.49, "r²SCAN_permittivity_at_Γ_as_a_median_of_three_cells": {"static": 5.92, "optical": 2.27}, "gap_at_Γ_eV": {"r²SCAN": 4.28, "r²SCAN+rVV10": 4.16, "PBEsol": 3.69, "HSE06": 5.36, "DD-PBE0": 8.0}}, "definitions": "A cell's barrier is the highest top on the lowest chain of hops found that takes the guest from its lowest site to a site at least 10 Å away, and counts from the lowest site. The search, in r²SCAN, pulled the guest from the low sites in many directions, ran elastic bands between some of them, converged the saddles that mattered, and relaxed to both sides of each. The other methods were run only at the first site and r²SCAN's one or two highest tops, so they can miss their own highest. It's that atom's own barrier, with no field and no other defect. The charge is the whole cell's, and the barrier has no correction for its images. The film's strain energy is that of its atoms as they stand, with the guest taken away, over the untouched film. Its lasting change compares the last site with the first, each emptied and relaxed. Two of the film's atoms count as bonded up to 0.33 Å over their covalent radii's sum, unless both are Si, Ge, B or P and they share two or more N, O or C neighbours. A bond is listed as broken or made only if their distance also changes by over 0.5 Å, and a metal's contacts with metals, Si or Ge aren't listed.", "this_charge's_mean_energy_over_the_stablest_at_mid-gap_eV": {"r²SCAN": 0.0, "HSE06": 0.0}, "mean_barrier_eV": {"r²SCAN": 1.87, "r²SCAN+rVV10": 1.87, "PBEsol": 1.83, "HSE06": 1.82, "DD-PBE0": 1.81}, "methods_spread_percent_of_r²SCAN's": 3, "methods_agree_on_the_cells'_order": true, "rates": {"about": "log₁₀ of the rate a second of such a move, from each method's mean barrier, with an assumed prefactor of 10¹³ a second, no field, and the film and the charge unchanged. An error of 0.2 eV is 1.5 powers of ten at 400 °C.", "100 °C": {"r²SCAN": -12.3, "r²SCAN+rVV10": -12.3, "PBEsol": -11.7, "HSE06": -11.6, "DD-PBE0": -11.4, "r²SCAN's_slowest_and_fastest_cells": [-15.6, -9.0]}, "400 °C": {"r²SCAN": -1.0, "r²SCAN+rVV10": -1.0, "PBEsol": -0.7, "HSE06": -0.6, "DD-PBE0": -0.6, "r²SCAN's_slowest_and_fastest_cells": [-2.9, 0.8]}}, "by_cell": {"cell 1": {"search": "116 pulls and 9 bands met 108 sites and 9 converged saddles, in 6,167 force calls, of which the last 4,338 gained little or nothing.", "barrier_eV": {"r²SCAN+rVV10": 2.11, "PBEsol": 2.04, "HSE06": 2.11, "DD-PBE0": 2.11}, "r²SCAN": {"lowest_site": {"film's_bonds_changed": {"broken": {"Na–O": 5, "Si–O": 1}, "made": {"Na–O": 5, "Si–O": 1}}, "neighbours_Å": "O 1.81, O 1.82, Na 2.79, Na 3.00", "guest's_Bader_charge_e": 0.59, "cell's_moment_μB": 0, "highest_filled_level": {"over_the_film's_valence_edge_eV": 0.21, "share_on_the_guest": 0.71}, "film's_strain_energy_eV": 1.24, "atoms_within_3.6_Å_of_the_guest_xyz": "O -1.41 0.59 -0.97; O 1.35 -0.63 1.05; Na -1.33 -1.01 2.25; Si -1.66 -0.21 -2.36; Na 2.52 1.36 0.72; Si 1.58 -2.19 1.28; Na -0.49 -2.71 -1.17; O -0.13 -0.07 -3.11; O 1.80 2.31 -1.46; O -2.19 -2.42 0.69; Na -2.89 1.89 0.12; O 1.63 -1.91 -2.40; O 1.65 -3.05 -0.12; O 0.32 -2.74 2.15"}, "highest_top": {"distance_from_the_lowest_site_Å": 10.3, "film's_bonds_changed_since_then": {"broken": {"Na–O": 17}, "made": {"Na–O": 12}}, "neighbours_Å": "O 1.89, O 1.96, O 2.19, Na 2.50, O 2.57, Na 2.65, Na 2.73", "guest's_Bader_charge_e": 0.66, "cell's_moment_μB": 0, "highest_filled_level": {"over_the_film's_valence_edge_eV": 1.52, "share_on_the_guest": 0.76}, "film's_strain_energy_eV": 2.1, "atoms_within_3.6_Å_of_the_guest_xyz": "O -0.61 0.05 1.79; O -0.14 -0.14 -1.95; O 1.50 -1.51 -0.53; Na -0.19 -2.27 1.05; O 1.21 2.26 -0.16; Si 0.59 -1.71 -1.85; Na 1.83 0.19 1.91; Na -2.67 0.33 0.47; Na -0.34 2.51 1.62; O -0.64 -2.72 -1.40; Na 1.54 1.56 -2.29; Si -1.20 0.65 -2.94; O -2.06 2.65 0.14; O -2.78 -1.86 0.39; O -2.43 1.26 -2.08; Si -1.44 -0.21 3.16"}, "hops": [{"top_eV": 0.41, "neighbours_at_the_top_Å": "O 1.82, O 1.82, Na 2.78, Na 3.50", "next_site_eV": 0.14, "neighbours_there_Å": "O 1.83, O 1.83, Na 2.75", "guest_moves_Å": 0.1, "film's_largest_move_Å": 2.0}, {"top_eV": 1.06, "top_is": "the highest point of a pull or a band, as no saddle converged", "neighbours_at_the_top_Å": "O 2.04, O 2.11, O 2.22", "next_site_eV": 0.6, "neighbours_there_Å": "O 1.89, O 1.93, O 2.44, Na 2.75", "guest_moves_Å": 1.1, "film's_largest_move_Å": 1.9, "lesser_sites_passed": 2}, {"top_eV": 1.97, "next_site_eV": 0.93, "neighbours_there_Å": "O 1.89, O 1.90, O 2.36", "guest_moves_Å": 4.6, "film's_largest_move_Å": 3.2, "lesser_sites_passed": 4}, {"top_eV": 1.21, "neighbours_at_the_top_Å": "O 2.14, O 2.14, O 2.23, O 2.43", "next_site_eV": 0.77, "neighbours_there_Å": "O 1.89, O 1.91, O 2.50, Na 2.77", "guest_moves_Å": 1.9, "film's_largest_move_Å": 0.5}, {"top_eV": 1.17, "neighbours_at_the_top_Å": "O 1.88, O 1.96, O 2.44, Na 2.88", "next_site_eV": 0.81, "neighbours_there_Å": "O 1.79, O 1.80, Na 2.88", "guest_moves_Å": 1.3, "film's_largest_move_Å": 0.9}, {"top_is": "the highest point of a pull or a band, as no saddle converged", "neighbours_at_the_top_Å": "O 1.89, O 1.96, O 2.19, Na 2.50, O 2.57, Na 2.65, Na 2.73", "next_site_eV": 0.58, "neighbours_there_Å": "O 1.82, O 1.85", "guest_moves_Å": 3.7, "film's_largest_move_Å": 2.4}], "film's_bonds_changed_at_the_end": {"broken": {"Na–O": 18}, "made": {"Na–O": 17}}, "lasting_change_in_the_film_eV": 0.59}}, "cell 2": {"search": "275 pulls and 10 bands met 174 sites and 43 converged saddles, in 13,284 force calls, of which the last 4,094 gained little or nothing.", "barrier_eV": {"r²SCAN": 1.63, "r²SCAN+rVV10": 1.62, "PBEsol": 1.61, "HSE06": 1.54, "DD-PBE0": 1.51}, "r²SCAN": {"lowest_site": {"film's_bonds_changed": {"broken": {"Na–O": 8}, "made": {"Na–O": 8}}, "neighbours_Å": "O 1.82, O 1.83", "guest's_Bader_charge_e": 0.6, "cell's_moment_μB": 0, "highest_filled_level": {"over_the_film's_valence_edge_eV": 0.5, "share_on_the_guest": 0.8}, "film's_strain_energy_eV": 1.37}, "highest_top": {"distance_from_the_lowest_site_Å": 8.9, "film's_bonds_changed_since_then": {"broken": {"Na–O": 11}, "made": {"Na–O": 9}}, "neighbours_Å": "O 1.83, O 2.18, O 2.31, Na 2.72", "guest's_Bader_charge_e": 0.65, "cell's_moment_μB": 0, "highest_filled_level": {"over_the_film's_valence_edge_eV": 0.08, "share_on_the_guest": 0.81}, "film's_strain_energy_eV": 1.45, "atoms_within_3.6_Å_of_the_guest_xyz": "O -1.79 0.41 0.03; O 1.67 0.99 0.98; O 2.05 -1.01 -0.36; Na 1.30 -1.25 2.03; Si 2.80 0.45 -0.10; Na -1.39 2.66 -0.38; Si -2.89 -0.54 0.74; O -0.24 0.18 3.28; O 0.15 3.08 1.25; Si 1.47 2.45 1.78; O -2.43 -1.54 1.86; Na -1.60 1.89 2.41; O 2.99 1.26 -1.42"}, "hops": [{"top_eV": 1.37, "neighbours_at_the_top_Å": "O 1.89, O 1.89, O 2.38", "next_site_eV": 0.08, "neighbours_there_Å": "O 1.82, O 1.83, Na 2.71", "guest_moves_Å": 3.5, "film's_largest_move_Å": 4.8, "lesser_sites_passed": 6}, {"top_eV": 1.5, "next_site_eV": 0.64, "neighbours_there_Å": "O 1.87, O 1.90, Na 2.81", "guest_moves_Å": 2.7, "film's_largest_move_Å": 2.1, "lesser_sites_passed": 3}, {"top_eV": 0.9, "neighbours_at_the_top_Å": "O 1.96, O 2.08, O 2.29, O 2.38, Na 2.70, Na 2.78, Na 2.85", "next_site_eV": 0.7, "neighbours_there_Å": "O 1.88, O 1.90, O 2.28, Na 2.76, Na 3.26", "guest_moves_Å": 1.6, "film's_largest_move_Å": 1.3}, {"top_eV": 1.22, "neighbours_at_the_top_Å": "O 1.99, O 2.06, O 2.09, Na 2.50, Na 2.76", "next_site_eV": 0.1, "neighbours_there_Å": "O 1.82, O 1.82, Na 3.30", "guest_moves_Å": 4.1, "film's_largest_move_Å": 2.0, "lesser_sites_passed": 1}, {"top_eV": 1.48, "neighbours_at_the_top_Å": "O 1.82, O 1.93, O 2.29, Na 2.72, Na 2.77, Na 2.78", "next_site_eV": 1.04, "neighbours_there_Å": "O 1.82, O 1.85, O 2.54, Na 2.75, Na 2.81", "guest_moves_Å": 4.2, "film's_largest_move_Å": 1.9, "lesser_sites_passed": 3}, {"top_eV": 1.63, "neighbours_at_the_top_Å": "O 1.83, O 2.18, O 2.31, Na 2.72", "next_site_eV": 0.66, "neighbours_there_Å": "O 1.88, O 1.90, Na 2.99", "guest_moves_Å": 3.7, "film's_largest_move_Å": 1.4, "lesser_sites_passed": 4}], "film's_bonds_changed_at_the_end": {"broken": {"Na–O": 6}, "made": {"Na–O": 5}}, "lasting_change_in_the_film_eV": -0.49}}}, "doubts": ["Some of these results are doubtful; see the notes after them."], "notes_on_the_results": {"doubts": ["The highest top in cell 1 is the highest point of a pull or a band, as no saddle converged, so it's rough, and more often too high than too low.", "In cell 1 the guest leaves the film damaged, so a lower way probably exists, which may be a collective one."]}, "run_times": ["further relaxations at one charge, in r²SCAN at the searches' cutoff, in our DFT code, 2 runs (109 atoms): 61 to 65 s each on one H200.", "a stretch of the search for hops, in r²SCAN at the searches' cutoff, in our DFT code, 2 runs (109 atoms): 677 to 1,329 s each on one H200.", "single points in r²SCAN, with the search for lower states, in our DFT code, 8 runs (108 to 109 atoms): 82 to 273 s each on 8 vCPUs (AMD EPYC).", "single points in r²SCAN, then r²SCAN+rVV10, then PBEsol, with the search for lower states, in our DFT code, 6 runs (109 atoms): 71 to 253 s each on 8 vCPUs (AMD EPYC, Intel Xeon).", "single points in HSE06, then DD-PBE0, with the search for lower states, in our DFT code, 6 runs (109 atoms): 16 to 30 s each on one H200.", "relaxations of the film with the guest taken out, in r²SCAN at the searches' cutoff, in our DFT code, 2 runs (108 atoms): 163 to 234 s each on 4 vCPUs (AMD EPYC).", "single point with r²SCAN, then the RPA, in our DFT code, 3 runs (109 atoms): 38 to 46 s each on one H200.", "bands that could complete a lower chain, in r²SCAN at the searches' cutoff, in our DFT code (109 atoms): 29 s on one H100."]}